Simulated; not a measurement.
{"formula": "K2CaSn2S4", "space_group": "C2/m", "property": "electric field gradients and quadrupole couplings", "method": {"name": "r²SCAN+rVV10", "program": "dft", "known_error": "In our tests on 74 crystals, 83 quadrupole couplings of various elements lay typically 10% from the measured ones, and within 25% four times in five, though small ones can be far off."}, "notes": ["The gradients are for atoms at rest. Vzz is the tensor's principal value of largest size. A coupling is the size of eQVzz/h, for the isotope's tabulated quadrupole moment Q (Stone, IAEA, INDC(NDS)-0833, 2021). A site's number counts its element's sites in the structure's order.", "Spin–orbit coupling is left out, which can move the gradients at and beside Sn. In our tests it moved some heavy elements' by next to nothing, and Bi's in Bi₂Se₃ by over half.", "The remaining notes are on the crystal's structure and ground state.", "The gap in r²SCAN+rVV10 is typically 20 to 30% too narrow, by our tests."], "caution": "Some of these results are doubtful; see the notes after them.", "structure": {"cell": {"a": 16.222, "b": 4.045, "c": 9.95, "beta": 125.04}, "sites": [["K", "4i", 0.1192, 0, 0.779], ["Ca", "2a", 0, 0, 0], ["Sn", "4i", 0.2881, 0, 0.6518], ["S", "4i", 0.2116, 0, 0.1709], ["S", "4i", 0.4711, 0, 0.7773]], "relaxed_in": "r²SCAN+rVV10", "starting_structure": "a calculated one from the Alexandria database"}, "values": {"sites": {"K": {"Vzz_1e21_V_per_m2": 2.28, "asymmetry": 0.82, "Vzz_axis": "towards a neighbouring S", "isotope": "39K", "quadrupole_coupling_size_MHz": 3.33, "highest_NQR_line_MHz": 1.84}, "Ca": {"Vzz_1e21_V_per_m2": 0.99, "asymmetry": 0.02, "isotope": "43Ca", "quadrupole_coupling_size_MHz": 0.972, "highest_NQR_line_MHz": 0.208}, "Sn": {"Vzz_1e21_V_per_m2": -17.8, "asymmetry": 0.22}, "S1": {"Vzz_1e21_V_per_m2": -7.99, "asymmetry": 0.63, "isotope": "33S", "quadrupole_coupling_size_MHz": 13.4, "highest_NQR_line_MHz": 7.13}, "S2": {"Vzz_1e21_V_per_m2": 10.4, "asymmetry": 0.13, "isotope": "33S", "quadrupole_coupling_size_MHz": 17.4, "highest_NQR_line_MHz": 8.73}}}, "ground_state": {"method": "r²SCAN+rVV10", "program": "dft", "energy_above_hull_meV_per_atom": 48, "magnetic_order": "none"}, "notes_on_the_results": {"notes": ["Where the asymmetry is near 1, Vzz's sign and axis say little."]}, "run_times": {"this_property": ["r²SCAN+rVV10 single point with electric field gradients (9 atoms, 135 k-points): 23 s on 4 vCPUs (Intel Xeon)."]}}